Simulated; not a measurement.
{"formula": "NaLi2PaS4", "space_group": "P2/m", "property": "orbital make-up of the electronic states", "method": {"name": "r²SCAN, with Löwdin's projections of the states", "program": "our DFT code", "known_error": "In our tests on 61 crystals, our DFT code and VASP agreed within 0.05 eV on a centre and 1 point on a share nine times in ten, but another choice of orbitals often changes a share by 10 to 60% of itself, and typically moves a centre by 0.1 eV, or by 0.3 for an early metal's d and 0.7 for a metal's p."}, "notes": ["Our DFT code projects the states on free atoms' orbitals, made orthogonal by Löwdin's method, and our own script averages over energy, so counts and shares are approximate.", "A shell's centre is the mean energy of the middle 80% of its filled states, over all its element's atoms, and its marks are the means around their 10% and 90% points. Its count includes its share of the bonds, so a formally empty shell has one too.", "Energies are from the valence-band top, and states are counted down to −12 eV, or −17 for Pa 6d and S 3p. A shell may have gaps between its marks, so its centre is a mean and needn't be a level. Weight in a distant band can pull a mark far out, and the centre too.", "In reality the 5f states of Pa are much changed by spin–orbit coupling and by correlation, which are left out, so their figures are only a rough guide.", "The shares of the highest filled and the lowest empty state are means over any states that are degenerate with them. Those within 0.3 eV can differ, since a flatter band nearby can outweigh that state.", "The rest of the states lies in shells that aren't named, such as most elements' outer s, or in no orbital, as between the atoms. Most metals' empty p shells aren't projected on, so their neighbours' counts and shares take in part of that weight.", "The d shell of Pa is wide enough to take in part of the neighbours' states, so its weight in the filled states can be too high.", "The remaining notes are on the crystal's structure and ground state.", "Few compounds of Pa have been made, so a missing competing phase is likelier than usual.", "The gap in r²SCAN is typically 20 to 30% too narrow, by our tests.", "With spin–orbit coupling a gap in r²SCAN is usually too narrow, so it needn't be nearer the real one than the gap without."], "structure": {"cell": {"a": 6.413, "b": 4.006, "c": 6.692, "beta": 108}, "sites": [["Na", "1a", 0, 0, 0], ["Li", "1e", 0.5, 0.5, 0], ["Li", "1g", 0.5, 0, 0.5], ["Pa", "1f", 0, 0.5, 0.5], ["S", "2m", 0.2473, 0, 0.7303], ["S", "2n", 0.2497, 0.5, 0.2687]], "relaxed_in": "r²SCAN", "starting_structure": "a calculated one from the Alexandria database"}, "values": {"filled_shells": {"Pa 6d": {"electrons_per_atom": 2.8, "centre_eV": null, "lower_mark_eV": null, "upper_mark_eV": -1.3}, "Pa 5f": {"electrons_per_atom": 1.7, "centre_eV": -1.12, "lower_mark_eV": -3.3, "upper_mark_eV": -0.4}, "S 3p": {"electrons_per_atom": 4.7, "centre_eV": -1.63, "lower_mark_eV": -3.1, "upper_mark_eV": -0.4}}, "shares_within_0.3_eV_of_the_valence_band_top_percent": {"S 3p": 92, "Pa 5f": 5, "Pa 6d": 2, "the rest": 2}, "shares_within_0.3_eV_of_the_conduction_band_bottom_percent": {"Pa 5f": 93, "Pa 6d": 3, "S 3p": 2, "the rest": 2}, "shares_of_the_highest_filled_state_percent": {"S 3p": 94, "Pa 5f": 2, "Pa 6d": 2, "the rest": 2}, "shares_of_the_lowest_empty_state_percent": {"Pa 5f": 96, "S 3p": 1, "the rest": 3}}, "ground_state": {"method": "r²SCAN", "program": "our DFT code", "energy_above_hull_meV_per_atom": 44, "magnetic_order": "none"}, "notes_on_the_results": {"notes": ["Part of Pa 6d lies far down, among the s bands, which pull its lower mark down to −11.6 eV, and can pull its centre too, which comes out at −4.04 eV, so neither is given as a value."]}, "run_times": {"this_property": ["Our DFT code, r²SCAN single point with density of states (8 atoms, 96 k-points, 1,134-point k-mesh for the density of states): 24 s on 16 vCPUs (Intel Xeon)."]}}